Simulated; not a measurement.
{"formula": "Ni2Bi3", "space_group": "R-3c", "property": "plasma frequency and Fermi velocity", "method": {"name": "r²SCAN", "program": "The DFT code and BoltzTraP2 26.3.1", "known_error": "In our tests on 28 metals, its plasma frequencies missed the measured ones by 13% in the median and were mostly too high, most of all in the magnets Fe and FeSn, at 1.7 and 2.6 times the measured."}, "notes": ["BoltzTraP2 interpolated the bands from 781 irreducible k-points. The sums over the Fermi surface are at 300 K, without spin–orbit coupling. The plasma frequency is Drude's, unscreened. All electrons are taken to have one mean free path λ, which isn't calculated. Correlations that make electrons heavier are left out."], "values": {"plasma_frequency_eV": 4.04, "rms_fermi_velocity_1e5_m_per_s": 5.02, "resistivity_times_mean_free_path_1e-16_ohm_m2": 16.0, "lowest_plasma_frequency_eV": 4.02, "highest_plasma_frequency_eV": 4.09, "resistivity_times_mean_free_path_along_best_axis_1e-16_ohm_m2": 15.7, "resistivity_times_mean_free_path_along_worst_axis_1e-16_ohm_m2": 16.2}, "structure": {"cell": {"a": 6.86, "c": 16.314}, "sites": [["Ni", "12c", 0, 0, 0.1677], ["Bi", "18e", 0.3416, 0, 0.25]], "relaxed_in": "r²SCAN", "starting_structure": "a calculated one from the Alexandria database"}, "ground_state": {"method": "r²SCAN", "program": "dft", "energy_above_hull_meV_per_atom": 34, "magnetic_order": "none"}, "notes_on_the_results": {"notes": ["The plasma frequency is 4.02 eV in the ab plane and 4.09 along c, with a root mean square of 4.04. On their own k-mesh, these sums have 0.55 states per eV and atom at the Fermi level.", "The resistivity times λ is 16.2 × 10⁻¹⁶ Ω m² in the ab plane and 15.7 along c, with a harmonic mean of 16.0."]}, "run_times": {"this_property": ["r²SCAN single point with band energies (10 atoms, 6×6×6 k-mesh, bands at 44 k-points): 19 s on 4 vCPUs (AMD EPYC).", "r²SCAN single point with band energies, 6 runs (10 atoms, 6×6×6 k-mesh): from 11 s (bands at 111 k-points) to 30 s (bands at 781 k-points) on 16 vCPUs (AMD EPYC), summing to 2.3 min.", "BoltzTraP2, band interpolation and Boltzmann transport, 4 runs (10 atoms, 5 bands): from 4 s (44 irreducible k-points) to 7 s (781 irreducible k-points) on 4 vCPUs (AMD EPYC), summing to 23 s.", "Together these used 40 vCPU-minutes."]}}